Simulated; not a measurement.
{"material": "amorphous SiO₂/largely crystalline HfO₂ with an oxide layer of 75% Ge and 25% Sc", "family": "dipole layers between amorphous silica and largely crystalline hafnia", "design": {"dopant": "Ge", "codopant": "Sc", "share": 25}, "added_cations_1e14_per_cm2": {"Ge": 5.44, "Sc": 1.81}, "method": "Learned potentials made this structure. NEP89 quenched the two films, and PET-MAD relaxed them, and then, with every mass set to 25 u, melted the middle of the stack at 5000 K, held it at 3200 K for 4.5 ps, cooled it to 1400 K in 9 ps and then to 100 K, and relaxed it. r²SCAN at 500 eV (PAW, Γ point, dipole correction) then relaxed it for up to 12 steps, towards 0.12 eV/Å. Atoms tagged 0 stayed where the potentials put them, and those tagged 2 moved as one body. The undoped stacks' and crystalline oxides' values were calculated beforehand in the DFT code, with the same PAW files. A threshold shift is the vacuum step of a blank, which is the same stack with a layer of HfO₂, less this stack's.", "check_against_measurements": "This method missed its check: for six elements, differences between mean shifts were 0.32 V off, where 0.25 was allowed and predicting no change gives 0.44. That supports a large change's direction, and not its size. The other quantities are unchecked. No measured shift was compared for Ge. Measured with Sc alone, in other stacks: −0.05 V for a whole film of its oxide, with fixed charge taken out (Adachi et al., ECS Transactions 11(4), 157, 2007).", "limits": "There is no silicon channel, gate metal or fixed charge, and the layer was put at the interface by hand. The potentials have no explicit long-range electrostatics. PET-MAD's energies favour large dipoles more than r²SCAN's do, so it probably exaggerates differences between layers. The slab's free faces can set its gap. The melt's height is fixed by an assumed volume for each oxide, which the added thickness mostly repeats.", "note": "This is one small glass. Its step scatters from glass to glass by 0.6 to 1.2 V, depending on the layer, so only the mean of many is a prediction. A state's shares are as the DFT code divides it among the atoms, and another division would give other shares.", "zero_of_the_shifts": "The blank only adds HfO₂ to HfO₂, which should shift nothing, yet its vacuum step lies 0.26 ± 0.05 V from that of the stack with no layer, for an unknown cause. So the zero of these shifts is unsure by about that much, and those from the blank were mostly more negative than the measured ones. This layer's mean shift is negative from the blank and positive from the stack with no layer, so the calculation doesn't show which way it moves a threshold.", "threshold_shift_of_all_cells_V": {"mean": -0.176, "standard_error": 0.079, "cells": 125, "mean_from_the_stack_with_no_layer": 0.093}, "left_out_of_the_mean_because": "the gap was under 0.2 eV", "r2SCAN": {"vacuum_step_hafnia_less_silica_eV": -2.073, "slab_gap_eV": 0.039, "highest_filled_state_shares": {"O": 0.93, "Si": 0.05, "Hf": 0.0, "Ge": 0.02, "Sc": 0.0}, "lowest_empty_state_shares": {"O": 0.49, "Si": 0.0, "Hf": 0.01, "Ge": 0.48, "Sc": 0.02}, "threshold_shift_V": 1.018, "largest_force_left_eV_per_angstrom": 0.28, "dopants": {"Ge": {"effective_coordination_number": 3.94, "oxygen_bond_angstrom": 1.769, "share_of_its_oxygens_on_Si": 0.25, "share_of_its_oxygens_on_Hf": 0.45}, "Sc": {"effective_coordination_number": 3.96, "oxygen_bond_angstrom": 2.017, "share_of_its_oxygens_on_Si": 0.11, "share_of_its_oxygens_on_Hf": 0.67}}, "Si_O_Si_bridges": 44, "oxygens_on_one_Si": 7, "O_O_bonds": 0}, "structure_from_the_learned_potentials": {"cell_angstrom": [10.5, 10.5, 29.0], "elements": "O Si O O O Si Si Si Si O O Si O O Si O O Si O O O Si O O O O O Si Si Si O O O O O Si O Si O Si O O O Si Si O O O Si Si O O Si O Si O O O O O O Si O O Si O O O O O O Si Hf O O Hf O Hf O Hf O O Hf O Hf O O O O O Hf Hf Hf O O Hf O O O Hf O Hf O Hf O O O O Hf Hf Hf Hf O Hf O O O Hf O O O O O Hf O Hf O O O O Hf O O O O Hf O O O O O Hf O O O Ge O O Ge O O Ge O O O Ge O O O O Sc O Ge O O Ge Sc", "tags": "00010110100001111010110111100011010001011100000110011110100001100101011122221121112222111111222122112222111122111222211221212211111221112122221111111111111111111111111", "positions_angstrom": [[9.705, 2.914, 5.31], [5.353, 4.503, 6.721], [2.316, 9.972, 5.835], [6.437, 3.237, 10.26], [0.91, 6.389, 7.651], [9.14, 5.328, 12.397], [7.017, 9.844, 10.585], [0.956, 6.766, 6.052], [2.467, 8.57, 10.987], [6.154, 0.969, 7.916], [7.594, 1.298, 5.748], [10.492, 2.656, 8.46], [0.578, 3.699, 7.365], [7.738, 9.298, 9.225], [4.916, 3.474, 9.668], [1.947, 7.434, 9.984], [2.288, 10.009, 10.191], [9.18, 1.547, 6.087], [5.556, 10.396, 10.177], [6.654, 5.392, 6.342], [1.646, 3.261, 11.552], [5.313, 8.365, 12.36], [1.204, 1.643, 8.838], [1.056, 8.761, 18.092], [7.986, 0.376, 11.336], [4.216, 2.107, 15.037], [10.207, 6.451, 12.734], [7.882, 5.614, 7.347], [3.874, 9.891, 6.372], [2.011, 6.292, 8.836], [1.635, 8.511, 12.362], [6.283, 5.584, 11.025], [5.508, 2.968, 6.204], [2.276, 5.748, 12.273], [10.183, 0.298, 5.737], [0.75, 9.684, 6.3], [4.953, 0.424, 5.669], [8.611, 7.964, 9.151], [9.308, 1.839, 7.685], [2.463, 4.607, 11.164], [10.25, 10.288, 10.291], [3.99, 4.17, 10.797], [0.666, 5.363, 5.228], [6.073, 1.426, 6.351], [3.725, 6.947, 6.534], [9.153, 5.271, 6.502], [5.13, 4.514, 8.342], [1.908, 4.916, 9.624], [0.065, 2.961, 11.519], [10.303, 4.247, 6.044], [4.221, 5.457, 6.076], [10.002, 3.091, 9.954], [1.029, 0.058, 9.32], [10.312, 1.507, 12.128], [7.324, 4.619, 10.176], [3.804, 10.355, 7.936], [9.829, 3.878, 12.629], [2.442, 7.147, 5.598], [4.506, 8.368, 6.297], [0.769, 9.697, 7.934], [0.193, 8.203, 5.834], [6.178, 5.546, 12.687], [5.452, 6.936, 13.068], [7.91, 7.113, 7.998], [4.909, 0.551, 8.885], [4.04, 8.453, 11.381], [7.689, 4.542, 8.568], [4.294, 2.022, 9.296], [3.37, 6.848, 8.13], [6.685, 8.559, 11.493], [8.702, 5.131, 10.829], [9.567, 0.149, 11.742], [0.906, 6.518, 23.333], [0.898, 2.516, 21.765], [0.906, 5.042, 21.949], [4.404, 1.264, 23.346], [2.672, 1.117, 20.004], [3.338, 7.95, 16.098], [2.656, 5.368, 23.765], [0.865, 2.144, 19.711], [3.626, 6.702, 17.671], [9.651, 9.947, 16.149], [6.154, 3.928, 22.239], [6.156, 0.116, 23.772], [0.902, 1.261, 23.345], [7.902, 10.295, 21.951], [8.012, 0.76, 18.107], [9.633, 1.099, 19.942], [1.056, 3.467, 18.146], [9.78, 7.532, 9.999], [4.347, 7.617, 19.59], [4.321, 2.417, 19.572], [7.904, 6.517, 23.336], [4.401, 7.765, 21.758], [0.904, 10.296, 21.944], [9.665, 4.901, 18.418], [2.653, 2.558, 23.72], [7.899, 2.518, 21.76], [2.628, 8.921, 20.14], [9.69, 10.052, 18.15], [6.157, 7.807, 23.713], [7.903, 1.266, 23.344], [4.405, 10.292, 21.956], [2.654, 3.926, 22.244], [9.637, 6.357, 19.944], [5.219, 7.818, 15.728], [0.849, 0.789, 18.166], [7.833, 8.418, 14.671], [6.154, 9.179, 22.241], [9.653, 9.182, 22.23], [6.343, 10.041, 18.198], [2.639, 5.012, 18.417], [0.335, 7.886, 14.735], [4.405, 6.512, 23.34], [2.648, 7.81, 23.71], [9.646, 2.562, 23.722], [7.9, 7.767, 21.751], [0.868, 7.475, 19.642], [2.624, 3.684, 20.119], [9.655, 5.373, 23.763], [4.403, 5.041, 21.95], [5.962, 6.411, 19.51], [9.654, 7.813, 23.7], [2.546, 10.191, 18.501], [4.401, 2.514, 21.76], [2.653, 9.178, 22.236], [8.007, 5.963, 18.1], [9.972, 4.192, 16.285], [9.687, 8.881, 20.002], [7.739, 5.482, 13.209], [7.86, 7.422, 19.596], [9.655, 0.118, 23.761], [6.154, 5.366, 23.764], [5.948, 1.146, 19.455], [2.619, 6.98, 14.59], [7.891, 2.127, 19.631], [2.65, 0.116, 23.764], [6.177, 8.889, 20.091], [7.904, 5.045, 21.948], [0.906, 7.767, 21.747], [6.151, 2.559, 23.714], [9.652, 3.93, 22.244], [6.234, 3.596, 20.092], [2.688, 6.381, 19.963], [2.837, 9.991, 16.176], [3.118, 1.245, 16.019], [3.638, 1.399, 17.738], [9.667, 3.647, 20.064], [1.071, 3.488, 16.304], [9.601, 9.736, 13.049], [1.486, 1.918, 15.674], [7.806, 3.095, 16.092], [4.414, 3.981, 18.263], [0.845, 6.021, 18.14], [6.295, 4.15, 16.276], [6.254, 9.057, 15.028], [8.032, 3.401, 18.033], [5.337, 4.423, 13.468], [7.896, 8.723, 18.091], [5.342, 9.479, 13.556], [4.549, 4.015, 15.188], [2.569, 4.435, 16.229], [1.293, 7.063, 13.335], [6.164, 10.315, 16.225], [4.374, 9.152, 18.209], [9.515, 9.011, 14.672], [6.334, 4.765, 18.329]]}, "structure_after_r2SCAN": {"cell_angstrom": [10.5, 10.5, 29.0], "elements": "O Si O O O Si Si Si Si O O Si O O Si O O Si O O O Si O O O O O Si Si Si O O O O O Si O Si O Si O O O Si Si O O O Si Si O O Si O Si O O O O O O Si O O Si O O O O O O Si Hf O O Hf O Hf O Hf O O Hf O Hf O O O O O Hf Hf Hf O O Hf O O O Hf O Hf O Hf O O O O Hf Hf Hf Hf O Hf O O O Hf O O O O O Hf O Hf O O O O Hf O O O O Hf O O O O O Hf O O O Ge O O Ge O O Ge O O O Ge O O O O Sc O Ge O O Ge Sc", "tags": "00010110100001111010110111100011010001011100000110011110100001100101011122221121112222111111222122112222111122111222211221212211111221112122221111111111111111111111111", "positions_angstrom": [[9.705, 2.914, 5.31], [5.353, 4.503, 6.721], [2.316, 9.972, 5.835], [6.448, 3.188, 10.239], [0.91, 6.389, 7.651], [9.149, 5.337, 12.311], [7.03, 9.838, 10.505], [0.956, 6.766, 6.052], [2.467, 8.54, 10.914], [6.154, 0.969, 7.916], [7.594, 1.298, 5.748], [10.492, 2.656, 8.46], [0.578, 3.699, 7.365], [7.76, 9.402, 9.112], [4.927, 3.447, 9.636], [1.832, 7.42, 9.969], [2.263, 10.001, 10.193], [9.18, 1.547, 6.087], [5.569, 10.438, 10.197], [6.654, 5.392, 6.342], [1.643, 3.173, 11.515], [5.321, 8.266, 12.093], [1.204, 1.643, 8.838], [1.06, 8.549, 17.707], [7.976, 0.275, 11.394], [4.234, 1.877, 14.591], [10.224, 6.475, 12.553], [7.882, 5.614, 7.347], [3.874, 9.891, 6.372], [2.011, 6.292, 8.836], [1.806, 8.434, 12.375], [6.283, 5.556, 10.932], [5.508, 2.968, 6.204], [2.245, 5.636, 12.206], [10.183, 0.298, 5.737], [0.75, 9.684, 6.3], [4.953, 0.424, 5.669], [8.569, 8.024, 9.114], [9.308, 1.839, 7.685], [2.468, 4.509, 11.092], [10.228, 10.37, 10.213], [4.006, 4.11, 10.79], [0.666, 5.363, 5.228], [6.073, 1.426, 6.351], [3.725, 6.947, 6.534], [9.153, 5.271, 6.502], [5.13, 4.514, 8.342], [1.935, 4.882, 9.578], [0.049, 2.941, 11.501], [10.303, 4.247, 6.044], [4.221, 5.457, 6.076], [9.989, 3.082, 9.953], [1.039, 0.07, 9.285], [10.202, 1.527, 12.159], [7.326, 4.57, 10.135], [3.804, 10.355, 7.936], [9.863, 3.908, 12.61], [2.442, 7.147, 5.598], [4.506, 8.368, 6.297], [0.769, 9.697, 7.934], [0.193, 8.203, 5.834], [6.187, 5.51, 12.571], [5.427, 6.885, 12.899], [7.91, 7.113, 7.998], [4.909, 0.551, 8.885], [4.069, 8.338, 11.108], [7.689, 4.542, 8.568], [4.274, 2.014, 9.273], [3.37, 6.848, 8.13], [6.706, 8.441, 11.251], [8.702, 5.098, 10.773], [9.584, 0.135, 11.671], [0.938, 6.238, 22.896], [0.929, 2.235, 21.328], [0.937, 4.761, 21.512], [4.436, 0.984, 22.908], [2.721, 0.86, 19.562], [3.597, 7.744, 15.794], [2.687, 5.087, 23.328], [0.904, 1.897, 19.274], [3.81, 6.364, 17.269], [9.667, 9.89, 15.818], [6.185, 3.647, 21.802], [6.188, -0.165, 23.334], [0.934, 0.98, 22.908], [7.934, 10.014, 21.514], [8.02, 0.511, 17.736], [9.681, 0.832, 19.519], [0.874, 3.24, 17.619], [9.66, 7.64, 10.086], [4.384, 7.353, 19.189], [4.341, 2.136, 19.089], [7.936, 6.236, 22.898], [4.432, 7.484, 21.32], [0.936, 10.016, 21.506], [9.742, 4.727, 18.191], [2.684, 2.277, 23.282], [7.931, 2.237, 21.322], [2.661, 8.644, 19.694], [9.73, 9.833, 17.799], [6.188, 7.526, 23.276], [7.935, 0.985, 22.906], [4.437, 10.012, 21.519], [2.686, 3.645, 21.806], [9.689, 6.1, 19.605], [5.496, 7.636, 15.47], [0.899, 0.577, 17.74], [7.942, 8.316, 14.27], [6.185, 8.898, 21.804], [9.685, 8.901, 21.792], [6.376, 9.788, 17.78], [2.677, 4.775, 17.934], [0.358, 7.66, 14.638], [4.436, 6.231, 22.903], [2.679, 7.529, 23.273], [9.678, 2.281, 23.284], [7.931, 7.486, 21.313], [0.936, 7.252, 19.232], [2.638, 3.419, 19.564], [9.687, 5.092, 23.326], [4.435, 4.76, 21.513], [6.013, 6.131, 19.137], [9.686, 7.532, 23.263], [2.566, 9.944, 18.068], [4.432, 2.233, 21.323], [2.684, 8.898, 21.798], [8.062, 5.673, 17.71], [9.845, 3.712, 15.513], [9.692, 8.596, 19.584], [7.736, 5.44, 13.143], [7.894, 7.202, 19.182], [9.687, -0.163, 23.324], [6.186, 5.085, 23.326], [5.952, 0.877, 19.051], [2.704, 6.783, 14.436], [7.921, 1.832, 19.245], [2.681, -0.165, 23.327], [6.214, 8.604, 19.639], [7.935, 4.764, 21.511], [0.938, 7.486, 21.309], [6.183, 2.278, 23.277], [9.684, 3.649, 21.807], [6.29, 3.337, 19.593], [2.727, 6.107, 19.497], [2.9, 9.722, 15.772], [3.181, 0.943, 15.554], [3.654, 1.171, 17.282], [9.704, 3.367, 19.681], [1.075, 3.092, 15.833], [9.859, 9.622, 12.859], [1.507, 1.554, 15.206], [8.179, 3.219, 15.838], [4.484, 3.702, 17.654], [0.881, 5.79, 17.717], [6.59, 3.852, 15.754], [6.377, 8.924, 14.666], [8.245, 3.118, 17.604], [5.324, 4.366, 13.308], [7.933, 8.473, 17.66], [5.358, 9.392, 13.288], [4.562, 3.746, 14.907], [2.478, 4.139, 15.772], [1.351, 6.94, 13.208], [6.21, 10.199, 15.845], [4.386, 8.876, 17.779], [9.626, 8.86, 14.409], [6.327, 4.558, 17.978]]}, "run_times": ["melt and quench of 2 cells with the learned potential PET-MAD, 64 runs (167 atoms): 2,068 to 11,118 s each on 4 vCPUs (AMD EPYC, Intel Xeon).", "r²SCAN relaxation, 128 runs (167 atoms): 99 to 1,210 s each on 16 vCPUs (AMD EPYC, Intel Xeon).", "HSE06 single point, 4 runs (167 atoms): 429 to 736 s each on 16 vCPUs (AMD EPYC)."]}